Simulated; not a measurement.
{"formula": "C14H13N3O2S", "space_group": "P-1", "property": "band gap", "method": {"name": "HSE06, without phonons or spin–orbit coupling, but for the values that name the coupling", "program": "dft", "known_error": ""}, "notes": ["Coordinates of k are in the reciprocal axes of the conventional cell."], "structure": {"cell": {"a": 7.351, "b": 9.475, "c": 10.411, "alpha": 113.67, "beta": 91.67, "gamma": 108.18}, "sites": [["C", "2i", 0.0259, 0.2581, 0.3623], ["C", "2i", 0.0525, 0.2906, 0.1354], ["C", "2i", 0.0473, 0.8172, 0.7976], ["C", "2i", 0.2091, 0.5205, 0.0802], ["C", "2i", 0.2705, 0.3843, 0.8673], ["C", "2i", 0.2809, 0.9383, 0.3621], ["C", "2i", 0.3092, 0.2559, 0.7527], ["C", "2i", 0.3332, 0.5557, 0.9086], ["C", "2i", 0.3559, 0.5686, 0.6762], ["C", "2i", 0.4028, 0.1009, 0.1875], ["C", "2i", 0.412, 0.644, 0.8249], ["C", "2i", 0.4191, 0.6553, 0.597], ["C", "2i", 0.4595, 0.1791, 0.336], ["C", "2i", 0.4676, 0.1898, 0.109], ["H", "2i", 0.0062, 0.6295, 0.5814], ["H", "2i", 0.0287, 0.9357, 0.8526], ["H", "2i", 0.0467, 0.8298, 0.5964], ["H", "2i", 0.1826, 0.2881, 0.3847], ["H", "2i", 0.1414, 0.9213, 0.3064], ["H", "2i", 0.2038, 0.8416, 0.8167], ["H", "2i", 0.2591, 0.9067, 0.4514], ["H", "2i", 0.2563, 0.4423, 0.6232], ["H", "2i", 0.3102, -0.0277, 0.1335], ["H", "2i", 0.3524, 0.8634, 0.2879], ["H", "2i", 0.4012, 0.2986, 0.684], ["H", "2i", 0.3752, 0.5975, 0.4822], ["H", "2i", 0.4237, 0.1302, -0.0059], ["O", "2i", 0.2525, 0.1107, 0.7303], ["O", "2i", 0.4037, 0.1078, 0.4242], ["N", "2i", 0.0971, 0.2371, 0.0092], ["N", "2i", 0.1858, 0.3667, 0.9803], ["N", "2i", 0.2956, 0.6378, 0.0409], ["S", "2i", 0.1202, 0.5072, 0.227]], "relaxed_in": "r²SCAN+rVV10", "starting_structure": "a measured one from the Crystallography Open Database"}, "values": {"band_gap_eV": 3.35, "gap_type": "direct", "valence_top_at": "zone-boundary point k = (0, 0.5, 0)", "conduction_bottom_at": "zone-boundary point k = (0, 0.5, 0)", "least_direct_gap_eV": 3.35, "band_gap_with_spin_orbit_eV": 3.35}, "ground_state": {"method": "r²SCAN+rVV10", "program": "dft", "energy_above_hull_meV_per_atom": 267, "band_gap_eV": 2.63, "magnetic_order": "none"}, "notes_on_the_results": {"notes": ["The conduction bands are as low at the zone-boundary point k = (0, 0.5, −0.5), to within 0.01 eV.", "Spin–orbit coupling doesn't change the gap in r²SCAN on this structure, and so is taken not to change HSE06's.", "The remaining notes are on the crystal's structure and ground state.", "Its volume ends 7% smaller than in the measured structure from which it began. The calculation leaves out thermal and zero-point expansion."]}, "run_times": {"this_property": ["HSE06 single point with band energies (66 atoms, 18 k-points, bands at 7 k-points): 45 s on 32 vCPUs (Intel Xeon).", "r²SCAN single point, 2 runs (66 atoms): 13 s (18 k-points) and 17 s (72 k-points) on 16 vCPUs.", "r²SCAN single point with band energies, 2 runs (66 atoms, 18 k-points): 12 s (bands at 38 k-points) and 17 s (bands at 77 k-points) on 16 vCPUs (AMD EPYC).", "r²SCAN+SOC single point with band energies (66 atoms, 18 k-points, with a search for the band edges over many further k-points): 20 s on 16 vCPUs (AMD EPYC).", "Together these used 45 vCPU-minutes.", "Of these, the runs added for a study of the band edges with spin–orbit coupling (methods run: r²SCAN, r²SCAN+SOC) used 21 vCPU-minutes.", "A calculation may also rest on runs that weren't added for it."]}}